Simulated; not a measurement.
{"formula": "HgCdO2", "space_group": "R-3m", "property": "Seebeck coefficient against doping and temperature", "of": {"carriers": "holes"}, "method": {"name": "Boltzmann equation at a constant relaxation time, on HSE06's bands with spin–orbit coupling, as our own script fitted them to its levels and r²SCAN's", "program": "The DFT code and BoltzTraP2 26.3.1", "known_error": "In our tests on 16 doped crystals with gaps under 1 eV in r²SCAN, it missed 66 measured coefficients by 20 μV/K in the median, and nine in ten by under 70."}, "notes": ["BoltzTraP2 interpolated the bands from 328 k-points that symmetry leaves distinct, and misses further points near the edges by about 1 meV.", "Each mass is that of one parabolic band with as many holes and the same conductivity or Seebeck coefficient.", "The values without an axis are for grains of all orientations side by side.", "While one sign of carrier conducts, the coefficient depends on how the relaxation time changes with energy, and not on its length. The second set of values has scattering in proportion to the density of states, which in doped crystals missed measurements by more, nearly always falling short, and sometimes had the wrong sign.", "Doping only moves the Fermi level in the static crystal's bands, which is crude at 10²¹ per cm³. Phonon drag and polarons are left out, and whether the crystal can be so doped or so heated isn't calculated.", "The remaining notes are on the crystal's structure and ground state.", "The gap of an oxide of Zn, Cd, In or tetravalent Sn in r²SCAN is often half the real one."], "caution": "Some of these results are doubtful; see the notes after them.", "structure": {"cell": {"a": 3.49, "c": 18.682}, "sites": [["Hg", "3a", 0, 0, 0], ["Cd", "3b", 0, 0, 0.5], ["O", "6c", 0, 0, 0.1057]], "relaxed_in": "r²SCAN", "starting_structure": "a calculated one from the Materials Project"}, "values": {"net_doping_per_cm3": [1e+18, 1e+19, 1e+20, 1e+21], "seebeck_coefficient_microvolt_per_K": {"300 K": [728, 530, 334, 150], "600 K": [802, 604, 405, 210], "900 K": [838, 640, 441, 244]}, "seebeck_coefficient_with_scattering_by_density_of_states_microvolt_per_K": {"300 K": [665, 468, 277, 129], "600 K": [777, 578, 382, 196], "900 K": [824, 626, 428, 234]}, "seebeck_coefficient_by_axis_microvolt_per_K": {"a": {"300 K": [731, 533, 337, 151], "600 K": [803, 604, 406, 210], "900 K": [838, 640, 441, 243]}, "c": {"300 K": [724, 526, 330, 148], "600 K": [801, 602, 404, 209], "900 K": [838, 639, 441, 244]}}, "conductivity_over_relaxation_time_1e18_per_ohm_m_s": {"300 K": [0.023, 0.23, 2.3, 23], "600 K": [0.022, 0.22, 2.2, 22], "900 K": [0.022, 0.22, 2.2, 22]}, "conductivity_over_relaxation_time_by_axis_1e18_per_ohm_m_s": {"a": {"300 K": [0.019, 0.19, 1.9, 19], "600 K": [0.018, 0.18, 1.8, 18], "900 K": [0.018, 0.18, 1.8, 18]}, "c": {"300 K": [0.032, 0.32, 3.2, 31], "600 K": [0.03, 0.3, 3.0, 30], "900 K": [0.029, 0.29, 2.9, 29]}}, "fermi_level_below_the_valence_band_top_eV": {"300 K": [-0.15, -0.09, -0.03, 0.05], "600 K": [-0.36, -0.24, -0.12, 0.02], "900 K": [-0.58, -0.4, -0.22, -0.03]}, "conductivity_mass_in_electron_masses": {"300 K": [1.2, 1.2, 1.2, 1.2], "600 K": [1.3, 1.3, 1.3, 1.3], "900 K": [1.3, 1.3, 1.3, 1.3]}, "seebeck_mass_in_electron_masses": {"300 K": [6.1, 6.2, 6.2, 6.1], "600 K": [5.4, 5.4, 5.4, 5.2], "900 K": [4.8, 4.8, 4.8, 4.6]}, "highest_power_factor_over_relaxation_time_1e10_W_per_m_K2_s": {"300 K": 51, "600 K": 97, "900 K": 130}, "doping_at_that_power_factor_per_cm3": {"300 K": 1e+21, "600 K": 1e+21, "900 K": 1e+21}, "seebeck_coefficient_at_that_power_factor_microvolt_per_K": {"300 K": 153, "600 K": 210, "900 K": 244}, "gap_of_these_bands_eV": 1.96}, "ground_state": {"method": "r²SCAN", "program": "dft", "energy_above_hull_meV_per_atom": 0, "magnetic_order": "none"}, "notes_on_the_results": {"notes": ["The bands are r²SCAN's, corrected by a fit to HSE06's own levels at 64 k-points. Near the edges the fit misses a point that is left out of it by about 1 meV, on average.", "The bands have a gap of 1.96 eV, against a gap of 0.95 eV in r²SCAN with spin–orbit coupling.", "Within 0.3 eV of their top, the valence bands have maxima at the zone-boundary point k = (0, 0.5, 1) (3 valleys), at Γ (one valley, 0.01 eV lower) and at Γ (one valley, 0.04 eV lower). Here k is in the reciprocal axes of the conventional cell. Valleys with a barrier of under 15 meV between them count as one.", "The highest power factor is sought among the dopings of 10¹⁷ to 10²¹ per cm³ that give the coefficient the carriers' own sign, and leave the Fermi level within 0.5 eV of the gap. At 600 and 900 K it is still rising at one of those limits."]}, "run_times": {"this_property": ["r²SCAN+SOC single point with band energies, 4 runs (4 atoms, 338 k-points): from 11 s (bands at 16 k-points) to 16 s (bands at 66 k-points) on 4 vCPUs (AMD EPYC), summing to 52 s.", "r²SCAN+SOC single point with band energies (4 atoms, 338 k-points, bands at 197 k-points): 10 s on 16 vCPUs (AMD EPYC).", "Gaussian-process model of a hybrid's correction to the bands, 3 runs: 1 to 2 s each on 4 vCPUs (AMD EPYC), summing to 4 s.", "HSE06+SOC single point with band energies, 2 runs (4 atoms, 108 k-points, light settings): 39 s (bands at 28 k-points) and 40 s (bands at 20 k-points) on 16 vCPUs (AMD EPYC).", "BoltzTraP2, band interpolation and Boltzmann transport (4 atoms, 5 bands, 328 irreducible k-points): 7 s on 4 vCPUs (AMD EPYC).", "BoltzTraP2, band interpolation and search for valleys (4 atoms, 5 bands, 328 irreducible k-points): 5 s on 4 vCPUs (AMD EPYC).", "Together these used 28 vCPU-minutes."]}}